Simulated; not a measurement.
{"formula": "La2Mg3Pt2Al", "space_group": "Cm", "property": "optical response and colour of a metal", "method": {"name": "r²SCAN", "program": "dft", "known_error": "In our tests on 21 metals, its reflectance near 633 nm missed the measured one by 4 percentage points in the median, but by 19 to 28 in copper, TiN and AuAl₂, and in an earlier test by 38 in VN."}, "notes": ["The spectrum is that of independent particles, without local fields or spin–orbit coupling. The free electrons' damping isn't calculated, but taken as 0.1 eV. The transitions between bands are smeared by 0.1 eV, and their lifetimes, which would smooth peaks and dips, are left out.", "A reflectance is a flat surface's at normal incidence, and the colour is that of its mirror reflection in daylight. They and ε are means over polarisations. The film is free-standing and has that mean ε, and the sunlight is AM1.5G. The sphere is far smaller than the wavelength, and a value for a range is a mean over photon energy.", "r²SCAN misplaces the f levels of La, so the transitions from or to them are unreliable.", "The lowest plasmon is taken as the first energy at which ε₁ rises through zero with an ε₂ under 2, or under 5 if that zero is sharp. The strongest peak of energy loss can lie far higher. Over 8 eV ε₁ often grazes zero, so the plasmon can be many eV wide, and another zero could have counted. Its energy hasn't been tested against measurement."], "values": {"unscreened_plasma_energy_of_free_electrons_eV": 3.0, "least_unscreened_plasma_energy_over_polarisations_eV": 2.42, "polarisation_of_plasmon_and_onset": "in the direction in which the crystal conducts best", "lowest_plasmon_eV": 12.42, "interband_onset_eV": null, "reflectance_percent": {"450 nm": 55, "550 nm": 57, "633 nm": 56, "650 nm": 56}, "permittivity_at_633_nm": {"ε1": -1.9, "ε2": 21}, "interband_ε2": {"0.5 eV": 74, "0.75 eV": 44, "1 eV": 29, "1.25 eV": 24, "1.5 eV": 22, "2 eV": 21, "3 eV": 10, "5 eV": 6.3}, "plasmonic_quality_−ε1/ε2_at_633_nm": 0.09, "colour_CIELAB": {"L*": 80, "a*": -2, "b*": 1, "C*": 2}, "sunlight_absorbed_by_an_opaque_piece_percent": 41, "daylight_through_a_10_nm_film_percent": 24, "width_of_hyperbolic_range_eV": 0.0, "absorption_of_a_small_sphere_in_water_um2_per_um3": {"400 to 700 nm": 18, "700 to 1350 nm": 5.7}, "mean_interband_ε2_from_800_to_2500_nm": 35}, "structure": {"cell": {"a": 10.387, "b": 4.385, "c": 7.976, "beta": 90.7}, "sites": [["La", "2a", 0, 0, 0], ["La", "2a", 0.1193, 0, 0.5146], ["Mg", "2a", 0.401, 0, 0.3057], ["Mg", "2a", 0.4039, 0, 0.6967], ["Mg", "2a", 0.7156, 0, 0.1952], ["Pt", "2a", 0.2756, 0, 0.987], ["Pt", "2a", 0.8311, 0, 0.5143], ["Al", "2a", 0.7186, 0, 0.8099]], "relaxed_in": "r²SCAN", "starting_structure": "a calculated one from the Open Quantum Materials Database"}, "ground_state": {"method": "r²SCAN", "program": "dft", "energy_above_hull_meV_per_atom": 9, "magnetic_order": "none"}, "notes_on_the_results": {"notes": ["The free electrons' plasma energy is 3.00 eV (3.8 along b, 2.6 at 17° from c and 2.4 at 16° from a). The plasmon is given for light polarised in the direction in which the crystal conducts best. That polarisation's ε₁ first rises through zero at 3.92 eV, but with an ε₂ of 5.6 that is too damped to count as a plasmon. The lowest zero that is sharp, or has little loss, is the plasmon at 12.42 eV.", "For light polarised in the direction in which the crystal conducts best, the ε₂ of the transitions between bands is already over 1 at 0.3 eV, the lowest energy that is looked at, so no onset is given. A clear window, in which it stays under 1 just above the plasmon, is looked for only where the plasmon lies under 5 eV.", "At 633 nm, by axis, ε is −5.0 + 19i along b, −1.8 + 25i at 21° from a and 1.2 + 19i at 21° from c. Depending on the polarisation, the reflectance runs from 52 to 59%, a contrast of 6 points by the unrounded values.", "The absorption of a small sphere of it in water has no strong, clear peak between 0.5 and 5 eV, but rises to 75 μm² per μm³ by 5 eV. The sphere's plasmon needs ε₁ near −3.5 and a small ε₂.", "From 0.90 eV to 2.24 eV, ε₁ is negative for one polarisation and positive for another, and that is the widest of several such stretches. But to count as hyperbolic it has to be larger in size than ε₂ in both, and no such range is 0.05 eV wide. Within that stretch it comes nearest at 1.25 eV, where ε is −8.1 + 25i along b and 7.7 + 27i at 7° from a."]}, "run_times": {"this_property": ["r²SCAN single point with independent-particle optics (8 atoms, 360 k-points, 133 bands, k·p interpolation between the k-points): 3.3 min on 4 vCPUs (AMD EPYC)."]}}